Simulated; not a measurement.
{"formula": "Tl4Tb3ErS8", "space_group": "R-3m", "property": "effective masses", "method": {"name": "r²SCAN+rVV10 without spin–orbit coupling or phonons, as the bare bands' conductivity masses, averaged over each edge's carriers at 300 K", "program": "Our DFT code and BoltzTraP2 26.3.1", "known_error": "We have no test with 4f electrons in the core, and in our tests against HSE06 with spin–orbit coupling, r²SCAN's mean masses were 8% off for the electrons of 12 semiconductors and 13% off for the holes of nine, which were mostly too light."}, "notes": ["A carrier's mass is the harmonic mean over directions.", "The distance to the next band is the least at one k-point, among the states within 0.1 eV of the edge.", "Spin–orbit coupling on its heavy atoms can change the masses markedly.", "Real 4f levels, which are left out, can lie within the gap, and then take the place of a band edge.", "The calculated cell is nearly 4 copies of a smaller one. That folds the bands, so the next band can be the same one, brought from another wavevector.", "The remaining notes are on the crystal's structure and ground state.", "Tb and Er are calculated as trivalent, with their 4f electrons held in the core, so those moments and levels are left out. Their PAW files are pslibrary's, regenerated with an added f projector that was set by agreement with VASP.", "The gap in r²SCAN+rVV10 is typically 20 to 30% too narrow, by our tests.", "With spin–orbit coupling a gap in r²SCAN+rVV10 is usually too narrow, so it needn't be nearer the real one than the gap without.", "The ground state's values with spin–orbit coupling are our DFT code's without it, plus the changes that VASP finds in r²SCAN, since our DFT code can't add it with our PAW files that hold 4f electrons in the core."], "caution": "The crystal's structure or ground state is in some doubt; see the notes after the results.", "structure": {"cell": {"a": 7.981, "c": 22.373}, "sites": [["Tl", "3a", 0, 0, 0], ["Tl", "9e", 0.5, 0, 0], ["Tb", "9d", 0.5, 0, 0.5], ["Er", "3b", 0, 0, 0.5], ["S", "6c", 0, 0, 0.2338], ["S", "18h", 0.165, 0.835, 0.5666]], "relaxed_in": "r²SCAN+rVV10", "starting_structure": "a calculated one from the Alexandria database"}, "values": {"electron_mass_mₑ": 1.0, "electron_masses_by_direction_mₑ": {"in the ab plane": 1.3, "along c": 0.74}, "electron_density_of_states_mass_mₑ": 2.0, "effective_density_of_conduction_states_at_300_K_per_cm3": 7.1e+19, "distance_to_the_next_conduction_band_eV": 0.0, "hole_mass_mₑ": 0.36, "hole_masses_by_direction_mₑ": {"in the ab plane": 0.59, "along c": 0.2}, "hole_density_of_states_mass_mₑ": 0.4, "effective_density_of_valence_states_at_300_K_per_cm3": 6.3e+18, "distance_to_the_next_valence_band_eV": 0.79}, "ground_state": {"method": "r²SCAN+rVV10", "program": "our DFT code", "energy_above_hull_meV_per_atom": 1, "magnetic_order_without_4f_moments": "none"}, "notes_on_the_results": {"notes": ["Two bands meet at the conduction bottom, to within 5 meV.", "The remaining notes are on the crystal's structure and ground state.", "The ground state's band edges weren't searched for again with spin–orbit coupling, so its gap with that may be too wide."]}, "run_times": {"this_property": ["Our DFT code, r²SCAN+rVV10 single point with band energies, 6 runs (16 atoms, 25 k-points): from 4 s (bands at 24 k-points) to 38 s (bands at 320 k-points) on 16 vCPUs, summing to 1.9 min.", "BoltzTraP2, band interpolation and Boltzmann transport (16 atoms, 7 bands, 264 irreducible k-points): 14 s on 4 vCPUs (Intel Xeon).", "Together these used 31 vCPU-minutes."]}}